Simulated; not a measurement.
{"formula": "Fe3At8", "space_group": "C2/m", "property": "magnetic ground state among collinear orders", "method": {"name": "r²SCAN+rVV10", "program": "dft", "known_error": "On insulators without a U in our tests, it told rightly whether a magnet has a net moment or is an antiferromagnet in 124 of 135, missed measured ordered moments by 0.4 μB on average, and gave an order to 9 of 22 that really have none."}, "notes": ["The moments are spins alone, and a site's is that within a sphere whose radius is about 0.4 of its atom's shortest bond.", "A label such as Fe1 counts that element's sites, in the structure's order.", "The values with spin–orbit coupling rest on a further run, with no atom moved and the spins started along c. All the others leave it out.", "Nearly all the compounds of At from which the hull is built are copies of like elements' compounds, so a missing competing phase is likelier than usual.", "The ground state's band edges weren't searched for again with spin–orbit coupling, so its gap with that may be too wide. The ground state's two gaps alone don't show whether spin–orbit coupling has inverted the bands.", "Without a U, the gap in r²SCAN+rVV10 of a compound with moments on an open d shell can be several times too narrow.", "With spin–orbit coupling a gap in r²SCAN+rVV10 is usually too narrow, unless the bands are inverted, so it needn't be nearer the real one than the gap without."], "caution": "Some of these results are doubtful; see the notes after them.", "values": {"magnetic_order": "antiferromagnetic", "kind_of_order_is_decided_in_this_method": true, "net_moment_μB_per_formula_unit": 0.0, "site_moments_μB": {"Fe1": [3.58, -3.58], "Fe2": [3.6, -3.6], "At1": [0.06, -0.06], "At2": [0.12, -0.12], "At3": [0.13, -0.13]}, "with_spin_orbit": {"sizes_of_spin_moments_μB": {"Fe": 3.5}}, "without_it_on_the_same_k_points": {"sizes_of_spin_moments_μB": {"Fe": 3.59}}, "list_of_orders": [{"order": "the ground state's order (spins opposed in none of the Fe1–Fe2 pairs at 3.54 Å, all at 4.91 Å and none of the Fe2–Fe2 pairs at 5.33 Å)", "energy_meV_per_magnetic_atom": -61}, {"order": "spins opposed in none of the Fe1–Fe2 pairs at 3.54 Å, all at 4.91 Å and half of the Fe2–Fe2 pairs at 5.33 Å", "energy_meV_per_magnetic_atom": -55}, {"order": "spins opposed in none of the Fe1–Fe2 pairs at 3.54 Å, all at 4.91 Å and all of the Fe2–Fe2 pairs at 5.33 Å", "energy_meV_per_magnetic_atom": -44}, {"order": "spins opposed in all of the Fe1–Fe2 pairs at 3.54 Å, all at 4.91 Å and all of the Fe2–Fe2 pairs at 5.33 Å", "energy_meV_per_magnetic_atom": -19.5}, {"order": "parallel spins", "energy_meV_per_magnetic_atom": 0}]}, "structure": {"cell": {"a": 14.423, "b": 8.74, "c": 6.86, "beta": 90.92}, "sites": [["Fe", "2a", 0, 0, 0], ["Fe", "4i", 0.1679, 0, 0.6257], ["At", "4i", 0.1697, 0, 0.2389], ["At", "4i", 0.3408, 0, 0.7333], ["At", "8j", 0.0797, 0.2418, 0.7647]], "relaxed_in": "r²SCAN+rVV10", "starting_structure": "a guess, made by putting other elements into another crystal's structure, with its cell estimated from like compounds, by learned potentials and a fit to DFT's volumes"}, "ground_state": {"method": "r²SCAN+rVV10", "program": "dft", "energy_above_hull_meV_per_atom": 12}, "notes_on_the_results": {"notes": ["By their coarse meshes of k-points, the list's energies can be several meV off.", "r²SCAN puts the magnetic metals Cr, Fe and Co too low in energy beside many of their compounds, so one that has been made can seem unstable, most of all where that element is among its competing phases. Spin–orbit coupling, left out unless a result names it, is strong in At. In our r²SCAN tests it raised four astatides' formation energies by 0.2 eV per At atom, lowered KAtF₄'s by as much, and narrowed the astatides' gaps by up to 0.9 eV.", "Spins are parallel out to 3.56 Å, and opposed in all of the Fe1–Fe2 pairs at 4.89 Å and in all of the Fe2–Fe2 pairs at 5.12 Å.", "This is the lowest state found from 14 collinear starts. The list's distances and energies, per Fe, are from rougher runs with fewer k-points, on the structure relaxed from parallel spins. With the two compared states relaxed and with the full k-points, this state lies 67 meV per Fe below parallel spins. The list leaves out further states, from −44 up."]}}